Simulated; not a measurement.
{"film": "amorphous InGaZnO₄ of low density (4.75 g/cm³)", "defect": "one added H", "method": "Plane-wave PAW DFT in VASP 6.6.1, with the potentials In_d, Ga_d_GW, Zn, O and H, at 450 eV, in a periodic amorphous cell of about 72 metal atoms, made self-consistent at the one k-point (¼, ¼, ¼). Each run begins with a rough one in PBEsol, which in a charged cell gives a BRMIX warning, as it starts from neutral atoms. Every run is a single point at a structure that r²SCAN relaxed in our DFT code, in a cell that a learned potential had quenched. A defect's structure is a minimum from a search about one site. It needn't be the lowest there, nor its charge the stable one. The cell has one defect for about 100 O, and a uniform background cancels any charge. Its O are matched to the perfect film's by the least movement, which also names any vacant site, and a distance from the defect is from the nearest of that site and its H. r²SCAN and LAK are meta-GGAs, and HSE06 is a screened hybrid. A quadrupole coupling, as NMR sees it, is C_Q = eQV_zz/h, where V_zz is the largest principal value in size of the electric field gradient at the nucleus, with the atoms at rest and no spin. η is that tensor's asymmetry, from 0 to 1, and near 1 the sign of C_Q means little. Q is 2.85783 for ²H, −25.58 for ¹⁷O, 772 for ¹¹⁵In, 107 for ⁷¹Ga and 122 for ⁶⁷Zn, in mb (Pyykkö, Mol. Phys. 116, 1328, 2018), the last good to 8%. The cores are frozen, so their polarisation is left out. The atoms described are any H, any hydroxyl's O, the nearest metal to any H on metal and, where electrons are trapped, the nearby metal or pair of metals whose spheres gain most s electrons in r²SCAN. Beside an H, those must also match the metals that hold the electrons in our DFT code. If that leaves no O or no metal, the most changed one is added, which is that within 4 Å whose 1s level the defect moves most, up or down. In, Ga and Zn count as bonded to O within 2.65, 2.35 and 2.5 Å, and to H within 2.45, 2.2 and 2.25, and H to O within 1.3.", "film's_making": "The film is modelled by 8 cubic, periodic and stoichiometric cells of 168 atoms, with no surface and no hydrogen of their own. A learned potential cooled each from a melt, at 10 K/ps from 1,900 to 700 K, in a swollen box that it then released, which left it less dense, with wider voids. r²SCAN relaxed the cells to zero pressure, though a cube keeps a shear stress of about 1 GPa, and aged them: it put a vacancy (neutral, and +2) or a proton at each O, or a hydride beside each metal atom, relaxed, undid that and relaxed again, and kept any form that was over 0.04 eV lower with no O–O or metal–metal bond. A wider search can still find lower ones. A sputtered or ALD film isn't made so, and its structure may differ.", "known_errors": "Against PySCF's r²SCAN with all electrons in 11 small molecules, the gradients at In, Ga and Zn were on average 10 to 12% too small with the usual potentials, and 2 to 4% with semicore ones, which free the next s and p shells. With either they were about 4% too small at O, and 3% too large at H. In four cells of amorphous InGaZnO₄, semicore potentials raised In's by 10%, Ga's by 9% and Zn's by 4%. No value here is corrected for that. In five defects' cells with the usual potentials, a cutoff of 600 eV or four k-points moved an element's in r²SCAN by under 1% on average. No larger cell was tried, and no second code has repeated a film.", "lab_check": "Against seven measured couplings of Zn, Ga and O in crystalline oxides and hydroxides, r²SCAN's median miss was 20%, which misses our bar of 15%, LAK's 20% and HSE06's 18%. r²SCAN's were 20 to 26% too small at three Ga, 43% at the one Zn, and up to 17% too large at three O. With semicore potentials, which we tried afterwards, its median miss was 18%. We found none at In or H, or in a film.", "series": "Quadrupole couplings: added H atoms in amorphous InGaZnO₄ of low density (4.75 g/cm³)", "cell": {"name": "cell 6, site 102", "atoms_with_no_defect": "In24 Ga24 Zn24 O96", "side_Å": 13.84, "film's_density_g/cm³": 4.75}, "charge": "−1", "hydrogen_is": "H on metal", "atoms_within_4_Å_of_the_defect_or_described_below,_by_their_numbers_in_this_cell,_xyz_in_Å": "H 168: 0.00 0.00 0.00; Ga 34: 0.24 -1.53 -0.11; O 75: -2.71 0.10 0.35; O 140: 1.61 1.35 -1.85; O 102: -1.24 -2.44 0.65; O 121: 1.77 -2.02 0.89; O 136: -0.12 2.42 1.46; In 6: 1.18 2.66 -0.11; O 131: 0.69 -2.24 -1.73; Zn 54: -1.98 -0.98 1.93; O 107: 2.65 1.19 0.55; In 4: -2.13 2.03 0.96; Zn 69: 0.24 0.70 -3.01; Ga 40: -2.80 -0.15 -1.43; O 73: -1.51 -0.23 -2.81; Zn 63: 0.02 1.22 3.05; O 80: -1.98 2.41 -1.13; Ga 45: 3.16 0.73 -1.17; O 154: 1.59 0.05 3.14; O 123: -1.93 0.94 2.81; Ga 36: 3.05 0.52 2.21; O 72: -0.61 -1.88 3.31; O 129: 3.52 -1.11 -1.30; In 11: 1.42 -2.11 3.00", "about_this_form": ["This form is a minimum in r²SCAN, but not in HSE06. Relaxing it in HSE06 in our DFT code led to another structure, with a move of 1.1 Å and a formation energy about 0.2 eV lower. All values here, HSE06's included, are at r²SCAN's structure.", "This form came from a search for H on metal, which usually isn't the lowest at this charge: in r²SCAN a hydroxyl beside a metal–metal bond is often lower.", "The film doesn't go back once this defect is undone, so its changes include a lasting rearrangement."], "nuclei": [{"nucleus": "²H of atom 168", "is": "an H on metal", "neighbours_(and_how_many_O_each_metal_has)": "Ga at 1.55 Å (3 O); nearest O at 2.73 and 2.80 Å", "C_Q_MHz": {"r²SCAN": 0.079, "LAK": 0.083, "HSE06": 0.08}, "η": {"r²SCAN": 0.01, "LAK": 0.02, "HSE06": 0.01}}, {"nucleus": "¹⁷O of atom 107", "is": "the most changed O within 4 Å", "neighbours_(and_how_many_O_each_metal_has)": "Ga at 1.83 Å (4 O), Ga at 1.85 Å (4 O), In at 2.18 Å (5 O), In at 2.40 Å (6 O)", "from_the_defect_Å": 2.96, "in_the_perfect_film": "Ga at 1.89 Å (4 O), Ga at 1.91 Å (4 O), In at 2.15 Å (5 O), In at 2.34 Å (5 O)", "moved_from_there_Å": 0.52, "in_the_perfect_film_in_r²SCAN": {"C_Q_MHz": 1.75, "η": 0.55}, "C_Q_MHz": {"r²SCAN": 2.52, "LAK": 2.35, "HSE06": 2.6}, "η": {"r²SCAN": 0.91, "LAK": 0.94, "HSE06": 0.91}}, {"nucleus": "⁷¹Ga of atom 34", "is": "the nearest metal to an H on metal", "neighbours": "O at 1.83, 1.89 and 1.90 Å; H at 1.55 Å; nearest metal Zn at 3.06 Å", "from_the_defect_Å": 1.55, "in_the_perfect_film": "O at 1.85, 1.85, 1.88 and 1.88 Å; nearest metal Zn at 3.20 Å", "moved_from_there_Å": 0.24, "in_the_perfect_film_in_r²SCAN": {"C_Q_MHz": 9.9, "η": 0.74}, "C_Q_MHz": {"r²SCAN": -25.9, "LAK": -25.6, "HSE06": -26.4}, "η": {"r²SCAN": 0.36, "LAK": 0.36, "HSE06": 0.37}}], "other_atoms_within_4_Å": {"columns": "the atom (and its neighbours), its distance from the defect in Å, C_Q in MHz in the perfect film in r²SCAN, the same here in r²SCAN, LAK and HSE06, and η here in r²SCAN", "rows": ["O 75 (InGaZn) 2.74 -4.30 -4.34 -4.09 -4.45 0.91", "O 140 (InGaZn) 2.80 5.13 5.30 4.90 5.45 0.80", "O 102 (In2GaZn) 2.81 -4.33 -2.75 -2.66 -2.88 0.94", "O 121 (InGa2Zn, was InGa2) 2.83 4.15 3.49 3.32 3.61 0.58", "O 136 (In2Zn) 2.83 4.77 5.24 4.83 5.38 0.35", "In 6 (5 O) 2.91 254 281 278 295 0.73", "O 131 (In2Ga, was In2GaZn) 2.91 3.02 4.54 4.19 4.79 0.51", "Zn 54 (5 O) 2.93 17.4 17.0 17.4 17.0 0.28", "In 4 (5 O) 3.10 203 205 200 217 0.67", "Zn 69 (4 O) 3.10 9.9 18.0 18.3 18.5 0.66", "Ga 40 (4 O) 3.15 -21.1 -19.9 -20.1 -20.9 0.12", "O 73 (InGaZn2) 3.20 -2.87 -2.79 -2.65 -2.85 0.36", "Zn 63 (4 O) 3.29 31.3 27.2 27.6 27.3 0.39", "O 80 (In3) 3.32 2.95 2.88 2.55 3.12 0.78", "Ga 45 (4 O) 3.45 -24.9 -23.0 -23.0 -24.2 0.29", "O 154 (InGaZn) 3.51 4.67 5.02 4.64 5.16 0.46", "O 123 (In2Zn2) 3.54 2.11 2.68 2.50 2.80 0.68", "Ga 36 (4 O) 3.81 -25.1 -17.3 -17.3 -18.0 0.88", "O 72 (In2Zn2) 3.85 -2.55 -3.01 -2.88 -3.05 0.47", "O 129 (In2Ga2) 3.91 -3.04 -3.51 -3.42 -3.56 0.62", "In 11 (5 O) 3.93 -143 -162 -163 -172 0.38"]}, "run_times": ["r²SCAN ground state, with core levels and field gradients, in VASP, 2 runs (168 to 169 atoms): 855 to 1,453 s each on 16 vCPUs (AMD EPYC, Intel Xeon).", "LAK ground state, with core levels and field gradients, in VASP (169 atoms): 789 s on 16 vCPUs (Intel Xeon).", "HSE06 ground state, with core levels and field gradients, in VASP (169 atoms): 2,472 s on 16 vCPUs (Intel Xeon)."]}